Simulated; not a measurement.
{"formula": "NaCu2ZrCl8", "space_group": "P-1", "property": "Bader charges", "method": {"name": "r²SCAN+U+rVV10 (U = 3 eV on Cu), with Bader's analysis of the density", "program": "our DFT code", "known_error": "In our tests on over 100 crystals, our DFT code's and VASP's mean charges of an element differed by 0.01 e in the median, and by about 0.3 e at most, in perchlorates, where our DFT code's match a calculation with all the electrons."}, "notes": ["Sites are numbered by element in the order of the structure's list, and are given only where an element's atoms differ by 0.05 e or more.", "A Bader charge is not an oxidation state: in a salt it's usually smaller, and in an alloy it also counts how the atoms share the space.", "Our own script averages the atoms' charges, and gives any maximum of the density on a bond between two like atoms of a non-metal or metalloid to those atoms.", "The remaining notes are on the crystal's structure and ground state.", "In our tests on five chlorides and bromides, the gap in r²SCAN with a U was up to 1.5 eV too narrow.", "r²SCAN+U+rVV10 can choose the wrong magnetic order, or give one to a crystal that really has none."], "caution": "The crystal's structure or ground state is in some doubt; see the notes after the results.", "values": {"mean_charges_e": {"Na": 0.89, "Cu": 0.84, "Zr": 2.45, "Cl": -0.63}, "charges_of_unlike_sites_e": {"Cl1": -0.68, "Cl2": -0.66, "Cl3": -0.61, "Cl4": -0.56}, "mean_basin_volumes_Å3": {"Na": 9.3, "Cu": 13.7, "Zr": 11.7, "Cl": 29.7}}, "structure": {"cell": {"a": 6.152, "b": 6.391, "c": 7.92, "alpha": 108.72, "beta": 89.19, "gamma": 103.68}, "sites": [["Na", "1a", 0, 0, 0], ["Cu", "2i", 0.5377, 0.3486, 0.8229], ["Zr", "1b", 0, 0, 0.5], ["Cl", "2i", 0.0984, 0.741, 0.2109], ["Cl", "2i", 0.1107, 0.7788, 0.6674], ["Cl", "2i", 0.3875, 0.2467, 0.54], ["Cl", "2i", 0.4383, 0.27, 0.0716]], "relaxed_in": "r²SCAN+U+rVV10 (U = 3 eV on Cu)", "starting_structure": "a calculated one from the Alexandria database"}, "ground_state": {"method": "r²SCAN+U+rVV10", "program": "our DFT code", "energy_above_hull_meV_per_atom": 35, "magnetic_order": "ferromagnetic", "kind_of_order_is_decided_in_this_method": false}, "notes_on_the_results": {"notes": ["The remaining notes are on the crystal's structure and ground state.", "The crystal's relaxation moved far from the starting structure.", "The crystal's strongest bonds, judged by their lengths, formed layers before its relaxation, and now form a three-dimensional network.", "The magnetic order is undecided, since the lowest states are too close to rank with confidence.", "The gap depends on the order: in r²SCAN+U+rVV10 and on the same k-points, another state, with opposed spins and no net moment, has a gap that is 0.10 eV wider."]}, "run_times": {"this_property": ["Our DFT code, r²SCAN+U+rVV10 single point with Bader charges (12 atoms, 144 k-points, spin-polarised): 68 s on 16 vCPUs (Intel Xeon)."]}}